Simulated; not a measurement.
{"subject": "Diffusion of Br along the Σ3 (111)[1-10] symmetric tilt boundary of Mo (bcc)", "series": ["Solutes and the host's own atoms diffusing along the Σ3 (111)[1-10] symmetric tilt boundary of Mo (bcc), in which the moving element changes", "Diffusion of Br along grain boundaries of Mo (bcc), in which the boundary changes", "Diffusion of Br along the Σ3 (111)[1-10] symmetric tilt boundary of metals, in which the host changes"], "method": "Plane-wave PAW r²SCAN, at a cutoff of 450 eV, with no spin–orbit coupling, zero-point energy, tunnelling or entropy. The periodic cell has 120 sites and one defect, 8.9 Å from its images. Its size is fixed, as are the atoms at its second boundary, 13.9 Å away. The perfect crystal's cell has 128 sites, and meshes that are about as dense. A learned potential proposed the defect's forms and the hops between them, some of several atoms at once, within about 4.5 Å of the boundary. An optimiser of ours then relaxed on r²SCAN's forces the forms that might be lowest, and the forms and saddles of the lowest routes, aiming at 0.03 eV/Å, on 6 k-points and with a Gaussian smearing of 0.25 eV. Those runs had no spin. It passed by those of the host's hops that the potential, corrected by the case's DFT results, put about 0.3 eV or more under their route's top. Hops in which atoms pass from site to site in a ring round the cell were left out. Each relaxed hop was traced from end to end, in steps that move no atom by more than about 1 Å, so a short one may have no points but its ends and its top. No frequencies were calculated. Each energy is a single point on 30 k-points, with a search for lower electronic states, extrapolated from a smearing of 0.15 eV. There the program solves a few k-points and interpolates to the rest, and the search's trials take a coarser mesh. The other methods are such single points on r²SCAN's deciding structures, on 30 k-points, scaled to their own volume of Mo: PBEsol (300 eV, lengths × 0.9932) and RPBE (300 eV, lengths × 1.008). Lengths, charges and moments are r²SCAN's. A route is a chain of hops that carries Br on without end, at least partly along the named direction, and its migration barrier is its highest point over that defect's lowest form. A guest and its vacancy or extra atom travel together, within about half the cell's width, so routes on which they part are left out. Each activation energy counts from the lowest state in its own cell, so where the boundary binds the mover it can have a higher one than the crystal and still carry more. An activation energy adds the cost of forming that defect from the lowest state of Br in the same cell, with the host's atoms taken from or given to the perfect crystal.", "known_errors": "In random cases without a gap, a second search, twice as hard and on another potential, changed the easiest direction's value by 0.03 eV on average (2% of the mean value), and by over 0.1 eV in 4 of 32, and the other direction's by 0.02 eV on average (1% of the mean value), and by over 0.1 eV in 3 of 32. In tests, mostly of metals' grain boundaries, a new search in a cell of about twice the area changed the easiest direction's value by 0.15 eV on average (8% of the mean value), and by over 0.1 eV in 7 of 12, and the other direction's by 0.13 eV on average (6% of the mean value), and by over 0.1 eV in 3 of 11. One ordered boundary or interface at 0 K isn't a real one, which is more disordered and has many routes.", "lab_check": "This sort missed its lab check, of activation energies in metals. Differences between guests in one metal were off by 0.41 eV, or 148% of their measured size. Differences between metals' self-diffusion were off by 0.50 eV, or 54% of their measured size. Most guests' measurements are of the triple product, which includes segregation, and were compared with the route's top over the guest in the perfect crystal. The median of three of our higher-energy boundaries stood for a polycrystal. Each was taken in its easiest direction, though a real polycrystal needs the harder ones too.", "clean_boundary": {"method": "r²SCAN", "crystal": "bcc", "sigma": 3, "disorientation_deg": 60.0, "energy_J_m2": 2.026, "excess_volume_A": 0.26, "work_of_separation_J_m2": 4.41, "roomiest_hole_radius_A": 2.1, "roomiest_hole_radius_in_the_bulk_A": 1.76, "repeat_in_coincidence_cells": 1, "found_by": "A search of 2,861 trials on interatomic potentials, ranked by the learned PET-MAD, varied the grains' slide, the boundary's number of atoms and its repeat, at the crystal's composition. r²SCAN relaxed the lowest candidates, and this is the lowest of those that ended soundly, or the simplest that ties with it. Another form lies within 3% of its energy."}, "in_the_perfect_crystal": [{"defect": "Br on a site", "searched": {"PET-MAD": {"starts": 5, "forms": 1}, "r²SCAN": {"forms": 1}}, "forms": [{"form": "A", "Br": {"neighbours_A": {"Mo": [2.75, 2.75, 2.75, 2.75, 2.75, 2.75, 2.75, 2.76, 3.2, 3.2, 3.2, 3.2, 3.2, 3.2]}, "next_atom_beyond_those_A": 4.45, "Voronoi_volume_A3": 16.1, "from_the_nearest_Mo_site_A": 0.0, "Bader_charge_e": -0.71}, "over_the_lowest_form_eV": {"r²SCAN": 0.0}}], "lowest_form_over_the_lowest_state_of_Br_here_eV": {"r²SCAN": 0.0, "PBEsol": 0.0, "RPBE": 0.0}}, {"defect": "Br in place of Mo, with one Mo vacancy", "searched": {"PET-MAD": {"starts": 25, "forms": 6, "paths": 17}, "r²SCAN": {"forms": 2, "paths": 1}}, "forms": [{"form": "A", "Br": {"neighbours_A": {"Mo": [2.66, 2.67, 2.67, 2.67, 2.67, 2.68]}, "next_atom_beyond_those_A": 3.44, "Voronoi_volume_A3": 19.8, "from_the_nearest_Mo_site_A": 1.34, "Bader_charge_e": -0.66}, "emptiest_Mo_site_before_it_was_emptied": {"neighbours_A": {"Mo": [2.73, 2.73, 2.73, 2.73, 2.73, 2.73, 2.73, 2.73, 3.15, 3.15, 3.15, 3.15, 3.15, 3.15]}, "next_atom_beyond_those_A": 4.46, "Voronoi_volume_A3": 15.6}, "nearest_atom_to_that_site_now_A": 1.38, "Br_to_that_A": 1.38, "over_the_lowest_form_eV": {"r²SCAN": 0.0}}, {"form": "B", "Br": {"neighbours_A": {"Mo": [2.68, 2.69, 2.74, 2.75, 2.77, 2.77, 2.84, 2.85, 3.11, 3.13, 3.19, 3.2, 3.26, 3.28]}, "next_atom_beyond_those_A": 4.39, "Voronoi_volume_A3": 16.2, "from_the_nearest_Mo_site_A": 0.11, "Bader_charge_e": -0.71}, "emptiest_Mo_site_before_it_was_emptied": {"neighbours_A": {"Mo": [2.73, 2.73, 2.73, 2.73, 2.73, 2.73, 2.73, 2.73, 3.15, 3.15, 3.15, 3.15, 3.15, 3.15]}, "next_atom_beyond_those_A": 4.46, "Voronoi_volume_A3": 15.6}, "nearest_atom_to_that_site_now_A": 2.7, "Br_to_that_A": 4.35, "over_the_lowest_form_eV": {"r²SCAN": 1.41}}], "lowest_form_over_the_lowest_state_of_Br_here_eV": {"r²SCAN": 1.67, "PBEsol": 1.96, "RPBE": 1.62}, "main_hops": [{"hop": 1, "between_forms": ["A", "B"], "atoms_that_move_A": [["Mo", 2.73], ["Br", 1.29]], "Br_at_the_top": {"neighbours_A": {"Mo": [2.6, 2.61, 2.64, 2.66, 2.83, 2.96, 2.97, 2.98, 3.05, 3.06]}, "next_atom_beyond_those_A": 3.35, "Voronoi_volume_A3": 17.0, "Bader_charge_e": -0.68}, "top_over_its_two_ends_eV": {"r²SCAN": [2.3, 0.89]}, "top_over_the_lowest_form_eV": {"r²SCAN": 2.3}}], "lowest_route_in_any_direction": {"hops_in_a_repeat": 4, "repeat_A": 3.15, "highest_hop": 1, "migration_barrier_eV": {"r²SCAN": 2.3, "PBEsol": 2.03, "RPBE": 2.01}}}, {"defect": "Br as an interstitial, or on a site beside an interstitial Mo atom", "searched": {"PET-MAD": {"starts": 65, "forms": 6, "paths": 272}, "r²SCAN": {"forms": 2, "paths": 1, "further_tops_looked_at": 6}}, "forms": [{"form": "A", "Br": {"neighbours_A": {"Mo": [2.25, 2.28, 2.28, 2.5, 2.53]}, "next_atom_beyond_those_A": 3.05, "Voronoi_volume_A3": 13.8, "from_the_nearest_Mo_site_A": 1.34, "Bader_charge_e": -0.8}, "host_atoms_well_off_their_sites": 1, "over_the_lowest_form_eV": {"r²SCAN": 0.0}}, {"form": "B", "Br": {"neighbours_A": {"Mo": [2.26, 2.26, 2.3, 2.3]}, "next_atom_beyond_those_A": 2.79, "Voronoi_volume_A3": 13.5, "from_the_nearest_Mo_site_A": 1.66, "Bader_charge_e": -0.8}, "over_the_lowest_form_eV": {"r²SCAN": 0.07}}], "lowest_form_over_the_lowest_state_of_Br_here_eV": {"r²SCAN": 5.1, "PBEsol": 5.25, "RPBE": 4.87}, "main_hops": [{"hop": 1, "between_forms": ["B", "A"], "atoms_that_move_A": [["Br", 0.79]], "Br_at_the_top": {"neighbours_A": {"Mo": [2.26, 2.27, 2.29, 2.31]}, "next_atom_beyond_those_A": 2.79, "Voronoi_volume_A3": 13.5, "Bader_charge_e": -0.79}, "top_over_its_two_ends_eV": {"r²SCAN": [-0.01, 0.06]}, "top_over_the_lowest_form_eV": {"r²SCAN": 0.06}}], "lowest_route_in_any_direction": {"hops_in_a_repeat": 8, "repeat_A": 3.15, "highest_hop": 1, "migration_barrier_eV": {"r²SCAN": 0.06, "PBEsol": 0.12, "RPBE": 0.09}}}], "at_the_boundary": [{"defect": "Br on a site", "searched": {"PET-MAD": {"starts": 25, "forms": 10}, "r²SCAN": {"forms": 5}}, "forms": [{"form": "A", "Br": {"height_A": 0.8, "neighbours_A": {"Mo": [2.61, 2.62, 2.62, 2.73, 2.77, 2.79, 2.84, 3.19, 3.28, 3.35, 3.36, 3.38, 3.4]}, "next_atom_beyond_those_A": 3.9, "Voronoi_volume_A3": 17.7, "from_the_nearest_Mo_site_A": 1.12, "Bader_charge_e": -0.67}, "over_the_lowest_form_eV": {"r²SCAN": 0.0}}, {"form": "B", "Br": {"height_A": 1.24, "neighbours_A": {"Mo": [2.42, 2.49, 2.58, 2.62, 2.67, 2.86, 2.91, 2.94, 3.06]}, "next_atom_beyond_those_A": 3.29, "Voronoi_volume_A3": 15.7, "from_the_nearest_Mo_site_A": 0.31, "Bader_charge_e": -0.83}, "over_the_lowest_form_eV": {"r²SCAN": 0.06}}], "lowest_form_over_the_lowest_state_of_Br_here_eV": {"r²SCAN": 0.0, "PBEsol": 0.0, "RPBE": 0.0}}, {"defect": "Br in place of Mo, with one Mo vacancy", "searched": {"PET-MAD": {"starts": 261, "forms": 293, "paths": 1314}, "r²SCAN": {"forms": 42, "paths": 24, "further_tops_looked_at": 30}}, "forms": [{"form": "A", "Br": {"height_A": 1.35, "neighbours_A": {"Mo": [2.67, 2.71, 2.77, 2.79, 2.79, 2.83, 2.91, 2.94]}, "next_atom_beyond_those_A": 3.42, "Voronoi_volume_A3": 19.0, "from_the_nearest_Mo_site_A": 1.17, "Bader_charge_e": -0.67}, "emptiest_Mo_site_before_it_was_emptied": {"height_A": 1.21, "neighbours_A": {"Mo": [2.44, 2.57, 2.66, 2.67, 2.67, 2.73, 2.87, 2.95, 3.05, 3.05, 3.05]}, "next_atom_beyond_those_A": 3.91, "Voronoi_volume_A3": 15.4}, "nearest_atom_to_that_site_now_A": 1.57, "Br_to_that_A": 1.57, "host_atoms_well_off_their_sites": 1, "over_the_lowest_form_eV": {"r²SCAN": 0.0}}, {"form": "B", "Br": {"height_A": 1.38, "neighbours_A": {"Mo": [2.71, 2.73, 2.74, 2.77, 2.8, 2.81, 2.92, 2.92]}, "next_atom_beyond_those_A": 3.41, "Voronoi_volume_A3": 19.1, "from_the_nearest_Mo_site_A": 1.05, "Bader_charge_e": -0.67}, "emptiest_Mo_site_before_it_was_emptied": {"height_A": 1.21, "neighbours_A": {"Mo": [2.44, 2.57, 2.66, 2.67, 2.67, 2.73, 2.87, 2.95, 3.05, 3.05, 3.05]}, "next_atom_beyond_those_A": 3.91, "Voronoi_volume_A3": 15.4}, "nearest_atom_to_that_site_now_A": 1.67, "Br_to_that_A": 1.67, "over_the_lowest_form_eV": {"r²SCAN": 0.08}}, {"form": "C", "Br": {"height_A": 1.37, "neighbours_A": {"Mo": [2.51, 2.56, 2.6, 2.62, 2.66, 2.82, 2.87]}, "next_atom_beyond_those_A": 3.26, "Voronoi_volume_A3": 17.2, "from_the_nearest_Mo_site_A": 0.96, "Bader_charge_e": -0.73}, "emptiest_Mo_site_before_it_was_emptied": {"height_A": 1.91, "neighbours_A": {"Mo": [2.66, 2.67, 2.67, 2.73, 2.74, 2.75, 2.77, 3.12, 3.18, 3.18, 3.19, 3.19, 3.31]}, "next_atom_beyond_those_A": 3.83, "Voronoi_volume_A3": 17.0}, "nearest_atom_to_that_site_now_A": 1.36, "Br_to_that_A": 1.71, "host_atoms_well_off_their_sites": 3, "over_the_lowest_form_eV": {"r²SCAN": 0.31}}, {"form": "D", "Br": {"height_A": 1.34, "neighbours_A": {"Mo": [2.52, 2.56, 2.6, 2.62, 2.65, 2.78, 2.9]}, "next_atom_beyond_those_A": 3.28, "Voronoi_volume_A3": 17.2, "from_the_nearest_Mo_site_A": 1.1, "Bader_charge_e": -0.74}, "emptiest_Mo_site_before_it_was_emptied": {"height_A": 1.21, "neighbours_A": {"Mo": [2.44, 2.57, 2.66, 2.67, 2.67, 2.73, 2.87, 2.95, 3.05, 3.05, 3.05]}, "next_atom_beyond_those_A": 3.91, "Voronoi_volume_A3": 15.4}, "nearest_atom_to_that_site_now_A": 1.48, "Br_to_that_A": 3.78, "host_atoms_well_off_their_sites": 1, "over_the_lowest_form_eV": {"r²SCAN": 0.38}}, {"form": "E", "Br": {"height_A": 1.55, "neighbours_A": {"Mo": [2.56, 2.57, 2.57]}, "next_atom_beyond_those_A": 2.9, "Voronoi_volume_A3": 17.7, "from_the_nearest_Mo_site_A": 0.36, "Bader_charge_e": -0.64}, "emptiest_Mo_site_before_it_was_emptied": {"height_A": 1.21, "neighbours_A": {"Mo": [2.44, 2.57, 2.66, 2.67, 2.67, 2.73, 2.87, 2.95, 3.05, 3.05, 3.05]}, "next_atom_beyond_those_A": 3.91, "Voronoi_volume_A3": 15.4}, "nearest_atom_to_that_site_now_A": 2.01, "Br_to_that_A": 5.09, "host_atoms_well_off_their_sites": 1, "over_the_lowest_form_eV": {"r²SCAN": 1.05}}], "lowest_form_over_the_lowest_state_of_Br_here_eV": {"r²SCAN": 0.09, "PBEsol": 0.27, "RPBE": 0.15}, "main_hops": [{"hop": 1, "between_forms": ["D", "C"], "atoms_that_move_A": [["Mo", 2.37], ["Mo", 2.3], ["Br", 1.85], ["Mo", 1.6], ["Mo", 1.23]], "Br_at_the_top": {"height_A": 1.37, "neighbours_A": {"Mo": [2.51, 2.51, 2.55, 2.64, 2.64, 2.7, 2.71]}, "next_atom_beyond_those_A": 3.16, "Voronoi_volume_A3": 15.8, "Bader_charge_e": -0.8}, "top_over_its_two_ends_eV": {"r²SCAN": [1.05, 1.12]}, "top_over_the_lowest_form_eV": {"r²SCAN": 1.44}}, {"hop": 2, "between_forms": ["B", "E"], "atoms_that_move_A": [["Mo", 2.58], ["Mo", 2.37], ["Br", 1.0]], "Br_at_the_top": {"height_A": 1.35, "neighbours_A": {"Mo": [2.63, 2.64, 2.65, 2.82, 2.98, 2.99, 3.0, 3.2]}, "next_atom_beyond_those_A": 3.32, "Voronoi_volume_A3": 18.4, "Bader_charge_e": -0.63}, "top_over_its_two_ends_eV": {"r²SCAN": [1.79, 0.82]}, "top_over_the_lowest_form_eV": {"r²SCAN": 1.87}}], "lowest_route_along_[1-10]": {"hops_in_a_repeat": 10, "repeat_A": {"[1-10]": 2.23, "[11-2]": 3.86}, "highest_hop": 2, "migration_barrier_eV": {"r²SCAN": 1.87, "PBEsol": 1.58, "RPBE": 1.54}}, "lowest_route_along_[11-2]": {"hops_in_a_repeat": 10, "repeat_A": {"[1-10]": 2.23, "[11-2]": 3.86}, "highest_hop": 2, "migration_barrier_eV": {"r²SCAN": 1.87, "PBEsol": 1.58, "RPBE": 1.54}}}, {"defect": "Br as an interstitial, or on a site beside an interstitial Mo atom", "searched": {"PET-MAD": {"starts": 212, "forms": 48, "paths": 742}, "r²SCAN": {"forms": 14, "paths": 19, "further_tops_looked_at": 7}}, "forms": [{"form": "A", "Br": {"height_A": 0.04, "neighbours_A": {"Mo": [2.42, 2.46, 2.46, 2.52, 2.55, 2.76, 2.85]}, "next_atom_beyond_those_A": 3.23, "Voronoi_volume_A3": 15.7, "from_the_nearest_Mo_site_A": 1.49, "Bader_charge_e": -0.75}, "host_atoms_well_off_their_sites": 1, "over_the_lowest_form_eV": {"r²SCAN": 0.0}}, {"form": "B", "Br": {"height_A": 0.0, "neighbours_A": {"Mo": [2.42, 2.45, 2.47, 2.51, 2.57, 2.76, 2.85]}, "next_atom_beyond_those_A": 3.26, "Voronoi_volume_A3": 15.7, "from_the_nearest_Mo_site_A": 1.48, "Bader_charge_e": -0.75}, "host_atoms_well_off_their_sites": 1, "over_the_lowest_form_eV": {"r²SCAN": 0.02}}, {"form": "C", "Br": {"height_A": 0.02, "neighbours_A": {"Mo": [2.63, 2.67, 2.7, 2.71, 2.75, 2.75, 2.76, 3.06, 3.14]}, "next_atom_beyond_those_A": 3.62, "Voronoi_volume_A3": 18.3, "from_the_nearest_Mo_site_A": 0.84, "Bader_charge_e": -0.67}, "Mo_atom_farthest_off_a_site": {"height_A": 0.02, "neighbours_A": {"Mo": [2.34, 2.34]}, "next_atom_beyond_those_A": 2.69, "Voronoi_volume_A3": 14.9, "from_the_nearest_Mo_site_A": 1.95}, "Br_to_that_A": 2.76, "host_atoms_well_off_their_sites": 1, "over_the_lowest_form_eV": {"r²SCAN": 0.19}}, {"form": "D", "Br": {"height_A": 0.0, "neighbours_A": {"Mo": [2.61, 2.68, 2.69, 2.73, 2.74, 2.75, 2.78, 3.09, 3.1]}, "next_atom_beyond_those_A": 3.64, "Voronoi_volume_A3": 18.3, "from_the_nearest_Mo_site_A": 0.83, "Bader_charge_e": -0.67}, "Mo_atom_farthest_off_a_site": {"height_A": 0.02, "neighbours_A": {"Mo": [2.34, 2.34]}, "next_atom_beyond_those_A": 2.7, "Voronoi_volume_A3": 14.9, "from_the_nearest_Mo_site_A": 1.94}, "Br_to_that_A": 2.75, "host_atoms_well_off_their_sites": 1, "over_the_lowest_form_eV": {"r²SCAN": 0.19}}, {"form": "E", "Br": {"height_A": 0.01, "neighbours_A": {"Mo": [2.61, 2.68, 2.69, 2.73, 2.73, 2.75, 2.78, 3.1, 3.1]}, "next_atom_beyond_those_A": 3.65, "Voronoi_volume_A3": 18.3, "from_the_nearest_Mo_site_A": 0.83, "Bader_charge_e": -0.67}, "Mo_atom_farthest_off_a_site": {"height_A": 0.01, "neighbours_A": {"Mo": [2.34, 2.34]}, "next_atom_beyond_those_A": 2.7, "Voronoi_volume_A3": 14.9, "from_the_nearest_Mo_site_A": 1.94}, "Br_to_that_A": 2.75, "host_atoms_well_off_their_sites": 1, "over_the_lowest_form_eV": {"r²SCAN": 0.2}}], "lowest_form_over_the_lowest_state_of_Br_here_eV": {"r²SCAN": 0.57, "PBEsol": 0.74, "RPBE": 0.64}, "main_hops": [{"hop": 1, "between_forms": ["E", "one that isn't listed"], "atoms_that_move_A": [["Mo", 1.08]], "Mo_at_the_top": {"height_A": 0.03, "neighbours_A": {"Mo": [2.41, 2.41, 2.65, 2.73, 2.74, 2.75, 2.98, 3.01], "Br": [2.54]}, "next_atom_beyond_those_A": 3.35, "Voronoi_volume_A3": 15.4, "Bader_charge_e": 0.05}, "top_over_the_lowest_form_eV": {"r²SCAN": 0.39}}, {"hop": 2, "between_forms": ["D", "B"], "atoms_that_move_A": [["Mo", 1.08]], "Mo_at_the_top": {"height_A": 0.04, "neighbours_A": {"Mo": [2.41, 2.41, 2.64, 2.74, 2.74, 2.74, 2.99, 3.02], "Br": [2.53]}, "next_atom_beyond_those_A": 3.36, "Voronoi_volume_A3": 15.4, "Bader_charge_e": 0.05}, "top_over_its_two_ends_eV": {"r²SCAN": [0.2, 0.38]}, "top_over_the_lowest_form_eV": {"r²SCAN": 0.39}}, {"hop": 3, "between_forms": ["one that isn't listed", "C"], "atoms_that_move_A": [["Mo", 1.09]], "Mo_at_the_top": {"height_A": 0.04, "neighbours_A": {"Mo": [2.41, 2.41, 2.69, 2.69, 2.7, 2.78, 2.99, 3.01], "Br": [2.53]}, "next_atom_beyond_those_A": 3.36, "Voronoi_volume_A3": 15.4, "Bader_charge_e": 0.05}, "top_over_the_lowest_form_eV": {"r²SCAN": 0.39}}, {"hop": 4, "between_forms": ["E", "A"], "atoms_that_move_A": [["Br", 1.94], ["Mo", 1.08]], "Br_at_the_top": {"height_A": 0.22, "neighbours_A": {"Mo": [2.63, 2.63, 2.67, 2.77, 2.95, 2.97, 3.07, 3.11, 3.19, 3.24, 3.26]}, "next_atom_beyond_those_A": 3.3, "Voronoi_volume_A3": 18.4, "Bader_charge_e": -0.65}, "top_over_its_two_ends_eV": {"r²SCAN": [0.24, 0.43]}, "top_over_the_lowest_form_eV": {"r²SCAN": 0.43}}, {"hop": 5, "between_forms": ["D", "C"], "atoms_that_move_A": [["Br", 1.42]], "Br_at_the_top": {"height_A": 0.2, "neighbours_A": {"Mo": [2.63, 2.64, 2.67, 2.77, 2.95, 2.99, 3.06, 3.11, 3.19, 3.21, 3.24]}, "next_atom_beyond_those_A": 3.32, "Voronoi_volume_A3": 18.4, "Bader_charge_e": -0.65}, "top_over_its_two_ends_eV": {"r²SCAN": [0.24, 0.24]}, "top_over_the_lowest_form_eV": {"r²SCAN": 0.43}}], "lowest_route_along_[1-10]": {"hops_in_a_repeat": 4, "repeat_A": {"[1-10]": 4.46, "[11-2]": 0.0}, "highest_hop": 4, "migration_barrier_eV": {"r²SCAN": 0.43, "PBEsol": 0.44, "RPBE": 0.37}}, "lowest_route_along_[11-2]": {"hops_in_a_repeat": 5, "repeat_A": {"[1-10]": 2.23, "[11-2]": 3.86}, "highest_hop": 5, "migration_barrier_eV": {"r²SCAN": 0.43, "PBEsol": 0.44, "RPBE": 0.37}}}], "result": {"in the perfect crystal": {"carried_in_r²SCAN_by": "Br in place of Mo, with one Mo vacancy", "activation_energy_eV": {"r²SCAN": 3.97, "PBEsol": 3.99, "RPBE": 3.63}}, "along [1-10]": {"carried_in_r²SCAN_by": "Br as an interstitial, or on a site beside an interstitial Mo atom", "activation_energy_eV": {"r²SCAN": 1.0, "PBEsol": 1.18, "RPBE": 1.01}}, "along [11-2]": {"carried_in_r²SCAN_by": "Br as an interstitial, or on a site beside an interstitial Mo atom", "activation_energy_eV": {"r²SCAN": 1.0, "PBEsol": 1.18, "RPBE": 1.01}}, "segregation_energy_eV_negative_if_bound": {"r²SCAN": -1.44, "PBEsol": -1.16, "RPBE": -1.22}, "easiest_top_over_the_lowest_state_in_the_perfect_crystal_eV": {"r²SCAN": -0.44, "PBEsol": 0.02, "RPBE": -0.21}, "easiest_direction_less_the_perfect_crystal_eV": {"r²SCAN": -2.97, "PBEsol": -2.81, "RPBE": -2.61}, "agreement": "The methods agree on the sign. In r²SCAN, PBEsol and RPBE the activation energy is lower along the boundary. They span 0.36 eV, or 12% of the largest.", "with_the_segregation_energy_counted": {"about": "That difference plus the segregation energy is the change in the activation energy of the flux of Br, while it's dilute and in equilibrium with the perfect crystal. A strongly bound one soon fills its sites, and then gains less.", "easiest_direction_less_the_perfect_crystal_eV": {"r²SCAN": -4.42, "PBEsol": -3.97, "RPBE": -3.84}, "agreement": "The methods agree on the sign. In r²SCAN, PBEsol and RPBE that flux has a lower activation energy along the boundary. They span 0.58 eV, or 13% of the largest."}, "log10_rates": {"about": "The common logarithm of (kT/h) exp(−E/kT), per second, with that activation energy as E. The prefactor is assumed, and entropies and correlation are left out, so it may be off by a few powers of ten.", "at_100_C": {"easiest direction": {"r²SCAN": -0.6, "PBEsol": -3.0, "RPBE": -0.8, "spread": 2.4}, "perfect crystal": {"r²SCAN": -40.7, "PBEsol": -41.0, "RPBE": -36.1, "spread": 4.9}}, "at_400_C": {"easiest direction": {"r²SCAN": 5.7, "PBEsol": 4.3, "RPBE": 5.6, "spread": 1.4}, "perfect crystal": {"r²SCAN": -16.6, "PBEsol": -16.7, "RPBE": -14.0, "spread": 2.7}}}}, "structures": {"of": "Br as an interstitial, or on a site beside an interstitial Mo atom, at the boundary, relaxed in r²SCAN", "cell_A": [[8.9117, 0.0, 0.0], [4.4559, 7.7178, 0.0], [0.0, 0.0, 27.8113]], "boundary_at_z_A": 13.91, "symbols": "Mo Mo Mo Mo Mo Mo Mo Mo Mo Mo Mo Mo Mo Mo Mo Mo Mo Mo Mo Mo Mo Mo Mo Mo Mo Mo Mo Mo Mo Mo Mo Mo Mo Mo Mo Mo Mo Mo Mo Mo Mo Mo Mo Mo Mo Mo Mo Mo Mo Mo Mo Mo Mo Mo Mo Mo Mo Mo Mo Mo Mo Mo Mo Mo Mo Mo Mo Mo Mo Mo Mo Mo Mo Mo Mo Mo Mo Mo Mo Mo Mo Mo Mo Mo Mo Mo Mo Mo Mo Mo Mo Mo Mo Mo Mo Mo Mo Mo Mo Mo Mo Mo Mo Mo Mo Mo Mo Mo Mo Mo Mo Mo Mo Mo Mo Mo Mo Mo Mo Mo Br", "lowest_form_A": [[3.34, 1.93, 0.01], [1.06, 0.78, 1.22], [5.52, 3.34, 1.92], [5.62, 3.09, 25.91], [1.17, 0.51, 26.6], [5.57, 5.79, 0.01], [3.29, 4.64, 1.22], [7.74, 7.2, 1.92], [7.85, 6.95, 25.91], [3.4, 4.37, 26.6], [7.8, 1.93, 0.01], [5.51, 0.78, 1.22], [9.97, 3.34, 1.92], [10.08, 3.09, 25.91], [5.63, 0.51, 26.6], [10.03, 5.79, 0.01], [7.74, 4.64, 1.22], [12.2, 7.2, 1.92], [12.31, 6.95, 25.91], [7.85, 4.37, 26.6], [3.29, 2.06, 2.84], [1.07, 0.76, 3.77], [5.52, 3.33, 4.64], [3.3, 2.04, 5.54], [1.08, 0.75, 6.46], [5.53, 3.32, 7.36], [3.3, 2.03, 8.28], [1.09, 0.73, 9.18], [5.54, 3.3, 10.04], [3.28, 2.02, 10.99], [1.07, 0.72, 11.93], [5.61, 3.3, 12.61], [5.65, 3.19, 15.21], [1.13, 0.57, 15.89], [3.34, 1.86, 16.83], [5.61, 3.13, 17.79], [1.16, 0.55, 18.64], [3.38, 1.84, 19.55], [5.62, 3.11, 20.47], [1.16, 0.54, 21.37], [3.39, 1.81, 22.28], [5.62, 3.1, 23.18], [1.16, 0.53, 24.05], [3.4, 1.8, 24.99], [5.52, 5.92, 2.84], [3.29, 4.62, 3.77], [7.75, 7.19, 4.64], [5.52, 5.9, 5.54], [3.3, 4.61, 6.45], [7.75, 7.18, 7.36], [5.53, 5.89, 8.26], [3.3, 4.6, 9.14], [7.76, 7.16, 10.04], [5.54, 5.87, 10.98], [3.3, 4.63, 11.78], [7.69, 7.03, 12.61], [5.42, 5.74, 13.92], [7.76, 6.88, 15.19], [3.36, 4.48, 16.05], [5.61, 5.72, 16.85], [7.83, 6.99, 17.78], [3.38, 4.42, 18.69], [5.61, 5.69, 19.56], [7.84, 6.97, 20.47], [3.39, 4.39, 21.37], [5.62, 5.67, 22.28], [7.85, 6.95, 23.18], [3.39, 4.39, 24.06], [5.62, 5.66, 24.99], [7.74, 2.06, 2.84], [5.52, 0.76, 3.77], [9.98, 3.33, 4.64], [7.75, 2.04, 5.54], [5.52, 0.75, 6.45], [9.98, 3.31, 7.36], [7.76, 2.03, 8.25], [5.53, 0.73, 9.14], [9.98, 3.31, 10.05], [7.79, 1.98, 10.95], [5.62, 0.66, 11.77], [9.88, 3.29, 12.64], [7.78, 1.9, 13.91], [9.94, 3.15, 15.18], [5.68, 0.5, 16.05], [7.85, 1.83, 16.87], [10.05, 3.14, 17.78], [5.6, 0.55, 18.68], [7.84, 1.84, 19.57], [10.07, 3.11, 20.47], [5.61, 0.54, 21.38], [7.85, 1.81, 22.28], [10.07, 3.1, 23.18], [5.62, 0.53, 24.05], [7.85, 1.8, 24.99], [9.97, 5.92, 2.84], [7.75, 4.62, 3.77], [12.21, 7.19, 4.64], [9.98, 5.9, 5.54], [7.75, 4.61, 6.45], [12.22, 7.18, 7.36], [9.98, 5.89, 8.26], [7.76, 4.59, 9.17], [12.24, 7.17, 10.03], [9.98, 5.86, 10.97], [7.74, 4.57, 11.94], [12.24, 7.13, 12.66], [10.14, 5.69, 13.92], [12.28, 7.01, 15.16], [7.8, 4.42, 15.9], [10.04, 5.7, 16.86], [12.31, 7.0, 17.8], [7.83, 4.41, 18.66], [10.06, 5.7, 19.56], [12.3, 6.98, 20.47], [7.84, 4.4, 21.37], [10.07, 5.67, 22.28], [12.3, 6.96, 23.18], [7.85, 4.39, 24.05], [10.08, 5.66, 24.99], [3.22, 3.07, 13.88], [4.52, 1.02, 13.94]], "top_of_the_easiest_route_A": [[3.34, 1.93, 0.01], [1.06, 0.78, 1.22], [5.52, 3.34, 1.92], [5.62, 3.09, 25.91], [1.17, 0.51, 26.6], [5.57, 5.79, 0.01], [3.29, 4.64, 1.22], [7.74, 7.2, 1.92], [7.85, 6.95, 25.91], [3.4, 4.37, 26.6], [7.8, 1.93, 0.01], [5.51, 0.78, 1.22], [9.97, 3.34, 1.92], [10.08, 3.09, 25.91], [5.63, 0.51, 26.6], [10.03, 5.79, 0.01], [7.74, 4.64, 1.22], [12.2, 7.2, 1.92], [12.31, 6.95, 25.91], [7.85, 4.37, 26.6], [3.29, 2.06, 2.84], [1.06, 0.76, 3.77], [5.52, 3.34, 4.64], [3.29, 2.05, 5.53], [1.07, 0.77, 6.45], [5.53, 3.33, 7.34], [3.29, 2.04, 8.28], [1.07, 0.76, 9.17], [5.55, 3.32, 10.03], [3.3, 2.02, 10.97], [1.03, 0.73, 11.89], [5.65, 3.29, 12.62], [3.34, 4.23, 13.88], [5.66, 3.12, 15.19], [1.11, 0.52, 15.94], [3.39, 1.8, 16.88], [5.64, 3.11, 17.78], [1.16, 0.53, 18.65], [3.39, 1.81, 19.56], [5.63, 3.09, 20.48], [1.17, 0.52, 21.37], [3.4, 1.8, 22.29], [5.63, 3.09, 23.18], [1.17, 0.52, 24.06], [3.4, 1.8, 24.98], [5.52, 5.92, 2.84], [3.29, 4.63, 3.76], [7.75, 7.2, 4.64], [5.52, 5.91, 5.54], [3.29, 4.62, 6.44], [7.75, 7.19, 7.35], [5.53, 5.91, 8.25], [3.3, 4.62, 9.07], [7.75, 7.17, 10.05], [5.56, 5.91, 10.94], [3.3, 4.64, 11.58], [7.76, 7.12, 12.62], [5.55, 5.8, 13.9], [7.83, 6.88, 15.19], [3.39, 4.44, 16.22], [5.64, 5.7, 16.88], [7.84, 6.94, 17.78], [3.39, 4.39, 18.75], [5.62, 5.68, 19.58], [7.85, 6.96, 20.47], [3.39, 4.38, 21.38], [5.62, 5.66, 22.28], [7.85, 6.94, 23.18], [3.39, 4.38, 24.06], [5.62, 5.66, 24.99], [7.74, 2.06, 2.83], [5.52, 0.76, 3.76], [9.97, 3.34, 4.64], [7.75, 2.05, 5.53], [5.51, 0.77, 6.45], [9.97, 3.33, 7.34], [7.75, 2.04, 8.24], [5.52, 0.76, 9.17], [9.96, 3.32, 10.03], [7.76, 2.0, 10.96], [5.57, 0.73, 11.88], [9.88, 3.3, 12.64], [7.79, 1.82, 13.91], [10.0, 3.11, 15.2], [5.65, 0.52, 15.94], [7.84, 1.8, 16.85], [10.05, 3.11, 17.78], [5.62, 0.53, 18.65], [7.84, 1.82, 19.57], [10.07, 3.1, 20.48], [5.62, 0.52, 21.37], [7.85, 1.8, 22.29], [10.08, 3.09, 23.18], [5.62, 0.52, 24.06], [7.85, 1.8, 24.99], [9.97, 5.92, 2.84], [7.75, 4.63, 3.77], [12.2, 7.2, 4.64], [9.98, 5.91, 5.54], [7.75, 4.62, 6.45], [12.2, 7.21, 7.35], [9.97, 5.91, 8.25], [7.75, 4.61, 9.16], [12.21, 7.2, 10.03], [9.95, 5.91, 10.94], [7.76, 4.58, 11.94], [12.22, 7.1, 12.67], [10.04, 5.8, 13.89], [12.29, 6.97, 15.17], [7.83, 4.37, 15.84], [10.04, 5.7, 16.88], [12.3, 6.99, 17.79], [7.84, 4.38, 18.66], [10.07, 5.68, 19.58], [12.3, 6.97, 20.47], [7.85, 4.38, 21.37], [10.08, 5.66, 22.28], [12.31, 6.95, 23.18], [7.85, 4.38, 24.06], [10.08, 5.66, 24.99], [3.36, 1.57, 14.12]]}, "run_times": ["search for forms and paths on the learned potential PET-MAD, 39 runs (119 to 129 atoms): 2 to 4,480 s each on 8 vCPUs (AMD EPYC 9755).", "search for forms and paths on the learned potential PET-MAD, 3 runs (119 to 121 atoms): 51 to 7,841 s each on 16 vCPUs (AMD EPYC 9755).", "force constants on the learned potential PET-MAD, from which DFT's optimiser starts, 34 runs (119 to 121 atoms): 42 to 330 s each on 8 vCPUs (AMD EPYC 9755).", "r²SCAN relaxations of forms, paths and saddles in the DFT code, 40 runs (119 to 121 atoms): 11 to 323 s each on one H100.", "r²SCAN single point, with a search for lower electronic states, in the DFT code, 26 runs (119 to 129 atoms): 31 to 48 s each on one H100.", "PBEsol stresses of the perfect crystal, for its lattice, in the DFT code (1 atoms): 5 s on 16 vCPUs (AMD EPYC).", "PBEsol single point, with a search for lower electronic states, in the DFT code, 14 runs (119 to 129 atoms): 19 to 28 s each on one H100.", "RPBE stresses of the perfect crystal, for its lattice, in the DFT code (1 atoms): 4 s on 16 vCPUs (AMD EPYC).", "RPBE single point, with a search for lower electronic states, in the DFT code, 14 runs (119 to 129 atoms): 16 to 28 s each on one H100.", "r²SCAN single point, with a search for lower electronic states, in the DFT code, 2 runs (120 to 128 atoms): 265 to 537 s each on 16 vCPUs (AMD EPYC).", "PBEsol single point, with a search for lower electronic states, in the DFT code, 2 runs (120 to 128 atoms): 143 to 201 s each on 16 vCPUs (AMD EPYC).", "RPBE single point, with a search for lower electronic states, in the DFT code, 2 runs (120 to 128 atoms): 108 to 193 s each on 16 vCPUs (AMD EPYC).", "r²SCAN relaxations of forms, paths and saddles in the DFT code, 9 runs (127 to 129 atoms): 496 to 3,561 s each on 8 vCPUs (AMD EPYC 9755)."]}